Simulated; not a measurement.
{"formula": "SrHfN2", "space_group": "R-3m", "property": "point defect", "of": {"defect": "Li on Sr's site"}, "method": {"name": "r²SCAN supercell at one k-point, searched from several starting structures in PBEsol, corrected for its size, and set against HSE06's band edges", "program": "VASP 6.6.1, with our DFT code for the band edges and the permittivity, and pydefect 0.10.1 for the correction", "known_error": "Twenty-four acceptors' levels were 0.26 eV from measured ones on average, and mostly too deep; formation energies were 0.5 eV off for Schottky and Frenkel pairs, nearly all in halides, and a like calculation of neutral oxygen vacancies was 0.8 eV off."}, "notes": ["Charges from +3 to −1 were calculated, in a supercell of 64 atoms whose images lie 9.7 Å apart. There, at one mean-value k-point, away from Γ, VASP relaxed 17 defect structures with PBEsol, and then, with r²SCAN, the best at each charge that the defect held. A relaxation stops, often at its first step in the second functional, once it is predicted to gain under 4 meV more in the first or 8 meV in the second, and that gain is counted. One that runs out of steps may have up to 50 meV left. The size correction (after Kumagai and Oba) uses a static permittivity of 39 to 143 by axis.", "N₂ is taken as no richer than at 1000 K and 1 bar, and all else is at 0 K.", "The remaining notes are on the crystal's structure and ground state.", "A real form can lie above another if it is made at high pressure or temperature. DFT can also misrank two forms, as r²SCAN puts rutile above anatase, and hcp Co above bcc."], "caution": "Some of these results are doubtful; see the notes after them.", "values": {"host_band_gap_eV": 1.19, "stable_charges": [3, -1], "transition_levels": [{"charges": "+3/-1", "above_valence_band_eV": 0.24, "below_conduction_band_eV": 0.95}], "formation_energy_with_fermi_level_at_valence_band_top_eV": {"+3": 0.42, "+2": 0.99, "-1": 1.38}, "formation_energy_with_fermi_level_in_mid_gap_eV": 0.79, "growth_for_these_energies": {"favours_the_defect": "most", "chemical_potentials_from_elements_at_0_K_eV": {"Li": -0.62, "Sr": -0.85}, "in_equilibrium_with": ["N₂ gas at 1000 K and 1 bar", "solid LiHf₂N₃ (structure by analogy)", "solid Li₂HfN₂ from the Materials Project"]}, "unpaired_electrons": {"+3": 2, "-1": 0}}, "structure": {"cell": {"a": 3.341, "c": 17.712}, "sites": [["Sr", "3a", 0, 0, 0], ["Hf", "3b", 0, 0, 0.5], ["N", "6c", 0, 0, 0.2328]], "relaxed_in": "r²SCAN", "starting_structure": "a calculated one from the Materials Project"}, "ground_state": {"method": "r²SCAN", "program": "our DFT code", "energy_above_hull_meV_per_atom": 17, "magnetic_order": "none"}, "notes_on_the_results": {"notes": ["Aligned by the mean electrostatic potential, HSE06's valence-band top lies 0.45 eV below r²SCAN's, and its conduction-band bottom 0.09 eV above r²SCAN's, whose gap is 0.65 eV with the supercell's settings. These values leave out spin–orbit coupling, which narrows the ground state's gap by 0.04 eV. Unless it is said below, a deep level stays put while those edges move, so its depth changes by that edge's shift.", "The level (+3/−1) takes more than one electron at once (negative U), and there the charge +2 lies 0.33 eV higher, +1 lies 1.02 eV higher and 0 lies 0.24 eV higher by a hydrogen-like estimate.", "At a charge of −1, it has 3 N at 2.10 Å, where Sr had 6 N at 2.63 Å (of which 3 N are now 3.37 Å away), and lies 0.9 Å off the site. At a charge of +3, with two unpaired electrons and 78% of the atoms' spin on two N, it has 5 N at 2.08 to 2.24 Å, where Sr had 6 N at 2.63 Å (of which 1 N is now 3.45 Å away), and lies 0.8 Å off the site, and 2 N atoms have moved 1.2 Å towards the defect's site, and two N have formed a bond of 1.30 Å.", "That near the valence-band top, and at so high a charge, (+3/−1) may not lie in the gap at all, given the error of the correction for the cell's size.", "With the Fermi level at the valence-band top, the formation energy is 1.93 eV at a charge of +1. By these runs that charge is never stable.", "The level (+3/−1) lies inside r²SCAN's own valence band, and would leave the gap if it moved with that edge to HSE06's. Each charge's spin was chosen at a k-point that splits degenerate levels, and in PBEsol unless another came close there, so a higher one may be the true one. Only the nearest neighbours are listed, so longer bonds may be left out.", "The remaining notes are on the crystal's structure and ground state.", "The crystal lies 17 meV per atom above another structure of this formula, one from the Materials Project in space group P4/nmm.", "At its size, the gap in r²SCAN is typically 20 to 40% too narrow, by our tests, and can be under half the real one."]}, "run_times": {"this_property": ["Our DFT code, r²SCAN single point (4 atoms, 196 k-points): 7 s on 4 vCPUs (Intel Xeon).", "Our DFT code, HSE06 single point (4 atoms, 256 k-points): 21 s on 16 vCPUs (AMD EPYC).", "Our DFT code, r²SCAN single point with band energies (4 atoms, 432 k-points, bands at 4 k-points): 10 s on 4 vCPUs (Intel Xeon).", "Our DFT code, r²SCAN DFPT Γ-point phonons, permittivity and Born charges with their ground state (4 atoms, 400 k-points, 1,350-point k-mesh for the density and further k-points of its own for the field's response): 3.5 min on 4 vCPUs (AMD EPYC).", "pydefect, finite-size charge corrections, 23 runs: 2 to 4 s each on 4 vCPUs, summing to 54 s.", "Its runs, timed or not, include those on the perfect crystal, and any on an element, but not those behind its hull of competing phases."]}}